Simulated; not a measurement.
{"formula": "C28H30N4O14S2", "space_group": "P-1", "property": "effective masses", "method": {"name": "r²SCAN+rVV10 without spin–orbit coupling or phonons, as the bare bands' conductivity masses, averaged over each edge's carriers at 300 K", "program": "The DFT code and BoltzTraP2 26.3.1"}, "notes": ["A carrier's mass is the harmonic mean over directions.", "The distance to the next band is the least at one k-point, among the states within 0.1 eV of the edge.", "A density-of-states mass gives the effective density of states at 300 K, and can lie under the conductivity mass where a band isn't parabolic.", "Values are capped at 50 mₑ. A heavier mass is only rough, and the interpolation's noise can make it far too light.", "Coordinates of k are in the reciprocal axes of the conventional cell.", "The remaining notes are on the crystal's structure and ground state.", "In a crystal of molecules, the gap in r²SCAN+rVV10 was typically 35 to 45% narrower than by G₀W₀ in our tests."], "caution": "The crystal's structure or ground state is in some doubt; see the notes after the results.", "structure": {"cell": {"a": 7.889, "b": 8.509, "c": 11.006, "alpha": 91.3, "beta": 100.15, "gamma": 92.06}, "sites": [["C", "2i", -0.0105, 0.2337, 0.023], ["C", "2i", 0.0453, 0.5234, 0.3845], ["C", "2i", 0.0565, 0.3695, 0.5671], ["C", "2i", 0.1099, 0.6861, 0.812], ["C", "2i", 0.0893, 0.5452, 0.2584], ["C", "2i", 0.0867, 0.3628, 0.0724], ["C", "2i", 0.1015, 0.3929, 0.4524], ["C", "2i", 0.2528, 0.0173, 0.2636], ["C", "2i", 0.2607, 0.956, 0.3814], ["C", "2i", 0.3609, 0.9653, 0.187], ["C", "2i", 0.3807, 0.8402, 0.4212], ["C", "2i", 0.3893, 0.7798, 0.5461], ["C", "2i", 0.4787, 0.8494, 0.2258], ["C", "2i", 0.4892, 0.7878, 0.342], ["H", "2i", 0.0005, 0.1591, 0.9447], ["H", "2i", 0.0326, 0.6512, 0.2179], ["H", "2i", 0.1008, 0.2679, 0.6195], ["H", "2i", 0.1778, 0.9531, 0.5309], ["H", "2i", 0.1837, 0.6841, 0.7383], ["H", "2i", 0.2137, 0.8903, 0.9074], ["H", "2i", 0.1609, 0.1066, 0.235], ["H", "2i", 0.1805, 0.3085, 0.4161], ["H", "2i", 0.1955, 0.4227, 0.0447], ["H", "2i", 0.2282, 0.5522, 0.2604], ["H", "2i", 0.357, 1.0158, 0.097], ["H", "2i", 0.4507, 0.5054, 0.8145], ["H", "2i", 0.4197, 0.3013, 0.6269], ["H", "2i", 0.5068, 0.6463, 0.669], ["H", "2i", 0.527, 0.6691, 0.8681], ["O", "2i", 0.1545, 0.011, 0.4522], ["O", "2i", 0.2456, 0.085, 0.8665], ["O", "2i", 0.2931, 0.8268, 0.6158], ["O", "2i", 0.312, 0.3584, 0.8341], ["O", "2i", 0.5051, 0.6752, 0.5787], ["O", "2i", 0.5086, 0.7816, 0.0016], ["O", "2i", 0.5308, 0.5922, 0.8012], ["N", "2i", 0.0228, 0.4103, 0.1754], ["N", "2i", 0.1313, 0.7931, 0.9035], ["S", "2i", 0.3828, 0.2078, 0.8759]], "relaxed_in": "r²SCAN+rVV10", "starting_structure": "a measured one from the Crystallography Open Database"}, "values": {"electron_mass_mₑ": 15, "electron_masses_by_direction_mₑ": {"at 2° from [110]": 5.7, "at 9° from the normal to the ab plane": 46, "at 11° from [1−10]": "over 50"}, "electron_density_of_states_mass_mₑ": 11, "effective_density_of_conduction_states_at_300_K_per_cm3": 9.5e+20, "conduction_bottom_at": "zone-boundary point k = (−0.5, 0.5, 0.5)", "distance_to_the_next_conduction_band_eV": 0.01, "hole_mass_mₑ": 34, "hole_masses_by_direction_mₑ": {"at 7° from [110]": 19, "at 19° from c": 34, "at 18° from [1−10]": "over 50"}, "hole_density_of_states_mass_mₑ": 10, "effective_density_of_valence_states_at_300_K_per_cm3": 8.1e+20, "valence_top_at": "zone-boundary point k = (0, 0.5, −0.5)", "distance_to_the_next_valence_band_eV": 0.13}, "ground_state": {"method": "r²SCAN+rVV10", "program": "dft", "energy_above_hull_meV_per_atom": 189, "magnetic_order": "none"}, "notes_on_the_results": {"notes": ["Electrons, whose edge lies at the zone-boundary point k = (−0.5, 0.5, 0.5): 5.71 mₑ at 2° from [110], 46.5 at 9° from the normal to the ab plane and 120 at 11° from [1−10], with a harmonic mean of 14.6. Their density-of-states mass, with all bands and valleys, is 11.3 mₑ. At the edge's own wavevector, the next band lies 0.18 eV higher. Among the states within 0.1 eV of the edge, that vertical distance falls to about 0.01 eV.", "Holes, whose edge lies at the zone-boundary point k = (0, 0.5, −0.5): 19.3 mₑ at 7° from [110], 34.3 at 19° from c and 140 at 18° from [1−10], with a harmonic mean of 34.1. Their density-of-states mass, with all bands and valleys, is 10.1 mₑ. At the edge's own wavevector, the next band lies 0.25 eV lower. Among the states within 0.1 eV of the edge, that vertical distance falls to about 0.13 eV.", "The remaining notes are on the crystal's structure and ground state.", "The crystal's relaxation moved far from the starting structure.", "Its volume ends 7% smaller than in the measured structure from which it began. The calculation leaves out thermal and zero-point expansion."], "on_the_method": {"known_error": "We have no test on crystals of molecules or on bands as narrow as its electrons' and holes', whose masses depend strongly on the functional, and whose real carriers often hop as small polarons."}}, "run_times": {"this_property": ["r²SCAN+rVV10 single point with band energies, 4 runs (78 atoms, 12 k-points): from 31 s (bands at 42 k-points) to 4.6 min (bands at 320 k-points) on 16 vCPUs (Intel Xeon), summing to 9.4 min.", "BoltzTraP2, band interpolation and Boltzmann transport (78 atoms, 4 bands, 238 irreducible k-points): 2 s on 4 vCPUs (Intel Xeon).", "Together these used 2.5 vCPU-hours."]}}